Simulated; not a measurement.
{"formula": "Li4NCl", "space_group": "R-3m", "property": "lattice thermal conductivity", "of": {"temperature_K": 600}, "method": {"name": "the phonons' Boltzmann equation with three-phonon, four-phonon and isotope scattering, and wave-like tunnelling between branches, on forces from r²SCAN", "program": "The DFT code, phono3py 4.13 and FourPhonon 1.3, with our own scripts for the force constants", "known_error": "In our tests near 300 K, some in PBEsol, crystals that were too anharmonic for this method or had imaginary modes came out at 0.3 to 4 times the measured value."}, "notes": ["The crystal is taken as perfectly ordered, and any mixing of its elements on one kind of site, as in a solid solution, would usually lower the conductivity, and greatly if their masses differ widely.", "An element's sites are numbered in the order in which the structure lists them.", "Wavevectors q are in the reciprocal axes of the conventional cell.", "The remaining notes are on the crystal's structure and ground state.", "The gap in r²SCAN is typically 20 to 30% too narrow, by our tests."], "caution": "Some of these results are doubtful; see the notes after them.", "values": {"conductivity_W_per_m_K": null}, "structure": {"cell": {"a": 3.625, "c": 19.713}, "sites": [["Li", "6c", 0, 0, 0.0966], ["Li", "6c", 0, 0, 0.3443], ["N", "3a", 0, 0, 0], ["Cl", "3b", 0, 0, 0.5]], "relaxed_in": "r²SCAN", "starting_structure": "a calculated one from the Materials Project"}, "ground_state": {"method": "r²SCAN", "program": "dft", "energy_above_hull_meV_per_atom": 0, "magnetic_order": "none"}, "notes_on_the_results": {"notes": ["The conductivity isn't settled, since at 600 K the calculated widths of its phonons are on average 12.7% of their frequencies, and we trust this perturbation theory only up to 8%. The fitted force constants give no imaginary phonon.", "The solution itself came to 1.95 W/(m K), as a mean over directions. That and the figures below may be far off, and count as no values. In our tests, crystals that were too anharmonic mostly came out at 0.4 to 0.9 times their measured conductivities, but CuI at 4 times. The force constants were fitted to the forces in 124 randomly displaced supercells, with Born charges found by perturbation theory with r²SCAN.", "By direction, the solution came to 2.11 W/(m K) in the plane of a and b, and 1.62 along c.", "The heat capacity is 3.10 MJ/(m³ K). In displacements as large as classical thermal motion's, the cubic forces are 30% of the harmonic ones. The strongest bonds set that figure, which says little of a loosely held atom. Over all the modes, most of which carry little heat, the phonons' widths are on average 12.7% of their frequencies. Four-phonon collisions make 22% of the scattering of those that carry the heat.", "Half of the heat is carried by phonons below 100 cm⁻¹, and nine tenths below 391, in a spectrum that reaches 714. Half is carried by free paths of over 2.7 nm, in modes that hold 1.5% of the heat capacity. Half is carried by phonons that are faster than 3.7 km/s, and half by those that live longer than 0.80 ps. These medians follow whichever modes still carry the heat, so more scattering can raise them.", "By frequency, in steps of 100 cm⁻¹ from zero, the shares of the heat are 51, 29, 6, 5, 3 and 3%, with 3% above 600. By branch, counted from the lowest at each wavevector, the first 6 carry 17, 27, 27, 4, 3 and 3%, and the other 12 together 19%.", "These are the 8 modes with the largest shares of the heat on this mesh of 2,025 wavevectors, each with its number of equivalent wavevectors, its frequency, speed and lifetime, and their joint share: branch 3 at q = (1/15, 0, 0), ×6, 52 cm⁻¹, 7.0 km/s, 4.1 ps, 4.8%; branch 3 at q = (0, 0, 1/3), ×2, 38 cm⁻¹, 6.6 km/s, 14 ps, 4.0%; branch 2 at q = (1/15, 0, 0), ×6, 32 cm⁻¹, 4.4 km/s, 8.0 ps, 3.8%; branch 2 at q = (0, 1/15, 1/3), ×6, 40 cm⁻¹, 4.3 km/s, 8.7 ps, 3.1%; branch 3 at q = (1/15, 0, 1/3), ×6, 61 cm⁻¹, 6.4 km/s, 2.8 ps, 2.2%; branch 1 at q = (1/15, 0, 1/3), ×6, 40 cm⁻¹, 4.3 km/s, 5.7 ps, 2.1%; branch 1 at q = (0, 1/15, 1/3), ×6, 38 cm⁻¹, 4.1 km/s, 5.7 ps, 1.9%; branch 1 at q = (1/15, 0, 0), ×6, 27 cm⁻¹, 3.9 km/s, 4.7 ps, 1.7%. The modes nearest Γ also stand for the longer waves that the mesh misses, so their shares, and those of the lowest frequencies, depend on the mesh. The four-phonon rates are sampled at random, so the lifetime and share of a mode that is scattered mostly that way can be far off.", "It would be 20% higher without four-phonon scattering, 1% higher with one isotope of each element, and the same by relaxation times, which treat every collision as resisting the flow. Tunnelling between modes gives 32% of it, or 0.62 W/(m K), which is left out of the shares of the heat above. Our own correction for the longest sound waves, which phono3py's mesh samples poorly, gives 8% of the conductivity. In grains of 100 nm, whose walls scatter every phonon, it is 1.81 W/(m K), or 93% as much. Of the heat in those grains, tunnelling aside, half is carried below 112 cm⁻¹ and nine tenths below 436, and the lowest three branches carry 67%. With the bulk crystal's tunnelling, the conductivity within such a grain is 2.00 W/(m K) along a, 2.00 along b and 1.44 along c. Tunnelling isn't calculated again for the mean values without four-phonon scattering, with one isotope of each element and in grains, but is held at 0.62 W/(m K).", "By the fitted force constants, the lowest optical mode at Γ is 138 cm⁻¹, moving the atoms mostly perpendicular to c, with 52% of its kinetic energy on Cl, 25% on Li (21% on Li2) and 23% on N; and the lowest mode of the waves that double the cell, at q = (0, 0, 3/2), is 91 cm⁻¹, moving the atoms mostly perpendicular to c, with 94% of its kinetic energy on Cl.", "At 600 K its phonons are strongly damped. Heat then also shifts their frequencies, which is left out, and can change the value by a third or more.", "A separate calculation of its harmonic spectrum, by frozen waves, found no imaginary mode at its own wavevectors."]}, "run_times": {"this_property": ["Drawing of randomly displaced supercells: 1 s on 4 vCPUs (AMD EPYC).", "r²SCAN single point, 128 runs: from 4 s (18 atoms, 2×2×2 k-mesh) to 13 s (30 atoms, 16 k-points) on 4 vCPUs (AMD EPYC), summing to 16 min.", "r²SCAN DFPT permittivity and Born charges with their ground state (6 atoms, 242 k-points, further k-points of its own for the field's response): 11 s on 4 vCPUs (AMD EPYC).", "phono3py and FourPhonon, phonon Boltzmann transport with three-phonon scattering and randomly sampled four-phonon processes, after a fit of force constants to given forces (6 atoms, 2,025 three-phonon q-points): 3.0 min on 16 vCPUs (Intel Xeon).", "Together these used 1.9 vCPU-hours."]}}